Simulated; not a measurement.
{"formula": "WGe2", "space_group": "I4/mmm", "property": "electric field gradients and quadrupole couplings", "method": {"name": "r²SCAN", "program": "dft", "known_error": "In our tests on 74 crystals, 83 quadrupole couplings of various elements lay typically 10% from the measured ones, and within 25% four times in five, though small ones can be far off."}, "notes": ["The gradients are for atoms at rest. Vzz is the tensor's principal value of largest size. A coupling is the size of eQVzz/h, for the isotope's tabulated quadrupole moment Q (Stone, IAEA, INDC(NDS)-0833, 2021).", "Spin–orbit coupling is left out, which can move the gradients at and beside W. In our tests it moved some heavy elements' by next to nothing, and Bi's in Bi₂Se₃ by over half.", "We haven't compared a gradient at W with measurement, so the known error doesn't cover it.", "The remaining notes are on the crystal's structure and ground state.", "The measured crystal that matches it was made under high pressure, and may be only metastable at normal pressure.", "A real form can lie above another if it is made at high pressure or temperature. DFT can also misrank two forms, as r²SCAN puts rutile above anatase, and hcp Co above bcc."], "caution": "Some of these results are doubtful; see the notes after them.", "values": {"sites": {"W": {"Vzz_1e21_V_per_m2": -7.63, "asymmetry": 0.0}, "Ge": {"Vzz_1e21_V_per_m2": -0.33, "asymmetry": 0.0, "Vzz_axis": "along c (along its bonds to Ge and W)", "isotope": "73Ge", "quadrupole_coupling_size_MHz": 1.57, "highest_NQR_line_MHz": 0.262}}}, "structure": {"cell": {"a": 3.323, "c": 8.179}, "sites": [["W", "2a", 0, 0, 0], ["Ge", "4e", 0, 0, 0.3377]], "relaxed_in": "r²SCAN", "starting_structure": "a calculated one from the Materials Project"}, "ground_state": {"method": "r²SCAN", "program": "dft", "energy_above_hull_meV_per_atom": 127, "magnetic_order": "none"}, "notes_on_the_results": {"notes": ["By Löwdin's projections, Ge's p orbital along the axis of Vzz holds 0.92 electrons, and the two across it 0.91 each on average. These counts move charge from anions to cations, so they compare only between sites with like neighbours, and to about 0.03 electron. So small an imbalance says little about the gradient.", "At W, a coarser mesh of k-points may change the gradient by up to a quarter, or by 0.04 × 10²¹ V/m² where it is small.", "The remaining notes are on the crystal's structure and ground state.", "Another structure of this formula, one from the Materials Project in space group Pnma, lies 58 meV per atom below the crystal."]}, "run_times": {"this_property": ["r²SCAN single point with electric field gradients (3 atoms, 23,328 k-points): 10 s on 16 vCPUs (AMD EPYC).", "r²SCAN single point with electric field gradients (3 atoms, 9,000 k-points): 8 s on 4 vCPUs (AMD EPYC).", "r²SCAN single point (3 atoms, 4,608 k-points): 9 s on 4 vCPUs (AMD EPYC).", "Together these used 3.8 vCPU-minutes."]}}